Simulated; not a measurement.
{"formula": "YbAl3", "space_group": "Pm-3m", "property": "optical response and colour of a metal", "method": {"name": "r²SCAN", "program": "dft", "known_error": "In our tests on 21 metals, its reflectance near 633 nm missed the measured one by 4 percentage points in the median, but by 19 to 28 in copper, TiN and AuAl₂, and in an earlier test by 38 in VN."}, "notes": ["The spectrum is that of independent particles, without local fields or spin–orbit coupling. The free electrons' damping isn't calculated, but taken as 0.1 eV. The transitions between bands are smeared by 0.1 eV, and their lifetimes, which would smooth peaks and dips, are left out.", "A reflectance is a flat surface's at normal incidence, and the colour is that of its mirror reflection in daylight. They and ε are means over polarisations. The film is free-standing and has that mean ε, and the sunlight is AM1.5G. The sphere is far smaller than the wavelength, and a value for a range is a mean over photon energy. The dip is the lowest clear local minimum from 390 to 750 nm, and its place is only rough.", "Correlation, which makes the electrons of a narrow f band heavier, is left out, so the real plasma energies are probably lower. r²SCAN misplaces the f levels of Yb, so the transitions from or to them are unreliable.", "The lowest plasmon is taken as the first energy at which ε₁ rises through zero with an ε₂ under 2, or under 5 if that zero is sharp. The strongest peak of energy loss can lie far higher. Over 8 eV ε₁ often grazes zero, so the plasmon can be many eV wide, and another zero could have counted. Its energy hasn't been tested against measurement.", "The remaining notes are on the crystal's structure and ground state.", "r²SCAN binds trivalent Yb too weakly, by about 0.6 eV for each Yb atom beyond its usual error, and divalent YbCl₂ by 0.4, in our tests against measurement. It also puts Yb's filled 4f levels too high, which narrows the gap of a compound of divalent Yb or closes it."], "caution": "The crystal's structure or ground state is in some doubt; see the notes after the results.", "structure": {"cell": {"a": 4.198}, "sites": [["Yb", "1a", 0, 0, 0], ["Al", "3c", 0, 0.5, 0.5]], "relaxed_in": "r²SCAN", "starting_structure": "a calculated one from the Materials Project"}, "values": {"unscreened_plasma_energy_of_free_electrons_eV": 4.33, "lowest_plasmon_eV": 15.19, "interband_onset_eV": null, "reflectance_percent": {"450 nm": 66, "550 nm": 62, "633 nm": 58, "650 nm": 57}, "permittivity_at_633_nm": {"ε1": 8.0, "ε2": 33}, "dip_in_reflectance": {"wavelength_nm": 700, "reflectance_percent": 54}, "interband_ε2": {"0.5 eV": 39, "0.75 eV": 78, "1 eV": 42, "1.25 eV": 29, "1.5 eV": 26, "2 eV": 34, "3 eV": 18, "5 eV": 6.6}, "colour_CIELAB": {"L*": 83, "a*": 0, "b*": -3, "C*": 3}, "sunlight_absorbed_by_an_opaque_piece_percent": 37, "daylight_through_a_10_nm_film_percent": 13, "absorption_of_a_small_sphere_in_water_um2_per_um3": {"400 to 700 nm": 9.2, "700 to 1350 nm": 4.7}, "mean_interband_ε2_from_800_to_2500_nm": 44}, "ground_state": {"method": "r²SCAN", "program": "dft", "energy_above_hull_meV_per_atom": 0, "magnetic_order": "none"}, "notes_on_the_results": {"notes": ["The mean ε₁ first rises through zero at 0.53 eV, but with an ε₂ of 53 that is too damped to count as a plasmon. The lowest zero that is sharp, or has little loss, is the plasmon at 15.19 eV.", "Up to 8 eV, the mean ε₂ of the transitions between bands has local peaks of 78 at 0.8 eV and 34 at 2.1 eV. It is already over 1 at 0.3 eV, the lowest energy that is looked at, so no onset is given. A clear window, in which it stays under 1 just above the plasmon, is looked for only where the plasmon lies under 5 eV.", "The absorption of a small sphere of it in water has no strong, clear peak between 0.5 and 5 eV, but rises to 73 μm² per μm³ by 5 eV. The sphere's plasmon needs ε₁ near −3.5 and a small ε₂.", "The remaining notes are on the crystal's structure and ground state.", "Learned potentials relaxed some other structures of this formula and put them higher, and DFT didn't calculate them, so one may still be lower.", "Spin–orbit coupling takes the ground state's density of states at the Fermi level from 0.46 to 0.72 per eV per atom. So large a change may come from a sharp peak, and is then unreliable."]}, "run_times": {"this_property": ["r²SCAN single point with independent-particle optics (4 atoms, 864 k-points, 28 empty bands): 43 s on 4 vCPUs (AMD EPYC)."]}}